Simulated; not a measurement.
{"formula": "ScZr3Ir4", "space_group": "Pmmm", "property": "orbital make-up of the electronic states", "method": {"name": "r²SCAN, with Löwdin's projections of the states", "program": "our DFT code", "known_error": "In our tests on 61 crystals, our DFT code and VASP agreed within 0.05 eV on a centre and 1 point on a share nine times in ten, but another choice of orbitals often changes a share by 10 to 60% of itself, and typically moves a centre by 0.1 eV, or by 0.3 for an early metal's d and 0.7 for a metal's p."}, "notes": ["Our DFT code projects the states on free atoms' orbitals, made orthogonal by Löwdin's method, and our own script averages over energy, so counts and shares are approximate.", "A shell's centre is the mean energy of the middle 80% of its filled states, over all its element's atoms, and its marks are the means around their 10% and 90% points. Its count includes its share of the bonds, so a formally empty shell has one too.", "Energies are from the Fermi level, and states are counted down to −12 eV, or −17 for Sc 3d and Zr 4d. A shell may have gaps between its marks, so its centre is a mean and needn't be a level. Weight in a distant band can pull a mark far out, and the centre too.", "Densities of states are of both spins, and are converged to about 5%, except beside narrow peaks and in dips. Those at the Fermi level are averaged over about 0.1 eV, so beside a steep edge they take in its tail.", "The rest of the states lies in shells that aren't named, such as most elements' outer s, or in no orbital, as between the atoms. Most metals' empty p shells aren't projected on, so their neighbours' counts and shares take in part of that weight.", "The d shell of Sc is wide enough to take in part of the neighbours' states, so its weight in the filled states and at the Fermi level can be too high.", "These states are calculated without spin–orbit coupling, which would split Ir 5d."], "structure": {"cell": {"a": 3.572, "b": 4.424, "c": 8.848}, "sites": [["Sc", "1a", 0, 0, 0], ["Zr", "1c", 0, 0, 0.5], ["Zr", "2r", 0, 0.5, 0.2463], ["Ir", "1f", 0.5, 0.5, 0], ["Ir", "1h", 0.5, 0.5, 0.5], ["Ir", "2s", 0.5, 0, 0.2503]], "relaxed_in": "r²SCAN", "starting_structure": "a calculated one from the Alexandria database"}, "values": {"filled_shells": {"Sc 3d": {"electrons_per_atom": 1.8, "centre_eV": -3.05, "lower_mark_eV": -5.2, "upper_mark_eV": -0.6}, "Zr 4d": {"electrons_per_atom": 3.0, "centre_eV": -3.5, "lower_mark_eV": -5.6, "upper_mark_eV": -0.7}, "Ir 5d": {"electrons_per_atom": 8.0, "centre_eV": -3.49, "lower_mark_eV": -5.0, "upper_mark_eV": -1.9}}, "states_at_the_fermi_level_per_eV_per_atom": 0.74, "mean_states_per_eV_per_atom_in_ranges_from_the_fermi_level": {"−1.5 to 0 eV": 0.38, "−0.3 to 0 eV": 0.52, "0 to 0.3 eV": 0.96, "0 to 1.5 eV": 1.09}, "shares_at_the_fermi_level_percent": {"Zr 4d": 45, "Ir 5d": 32, "Sc 3d": 9, "the rest": 14}, "states_at_the_fermi_level_per_eV_per_atom_of_its_element": {"Sc 3d": 0.53, "Zr 4d": 0.88, "Ir 5d": 0.48}}, "ground_state": {"method": "r²SCAN", "program": "our DFT code", "energy_above_hull_meV_per_atom": 87, "magnetic_order": "none"}, "notes_on_the_results": {"notes": ["Within 1.5 eV of the Fermi level the density of states, per eV and atom and averaged over about 0.1 eV, is highest (1.23) at +0.90 eV. Within 1.5 eV of the Fermi level it is lowest (0.32) at −0.85 eV."]}, "run_times": {"this_property": ["Our DFT code, r²SCAN single point with density of states (8 atoms, 320 k-points, 2,160-point k-mesh for the density of states): 25 s on 16 vCPUs (AMD EPYC)."]}}